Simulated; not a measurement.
{"material": "amorphous Hf₉₁Zr₉ oxynitride with 46% N", "nominal_atomic_percent": {"Hf": 34.65, "N": 28.48, "O": 33.44, "Zr": 3.43}, "how_its_cells_were_made": "The learned potential PET-MAD-S 1.6 cooled 6 melts of about 98 atoms (starting temperature 4400 to 4500 K) at 96 to 300 K/ps, with its pressure corrected to DFT's, to 45% of their starting temperature, and then to 300 K in a few ps. VASP, in r²SCAN+rVV10 without spin, then relaxed each glass's atoms and volume at 0 K. Springs kept the hot anions from pairing. So fast a quench leaves more disorder than a real glass has, and the composition may really crystallise or unmix.", "cells": 6, "density": {"method": "The volume that VASP's r²SCAN+rVV10 gave after the learned potential's quench.", "known_error": "It was 4% from the measured density (root mean square) in 45 oxide glasses and dense films.", "g_per_cm3": 9.6}, "thermal_conductivity": {"method": "Calculated by the harmonic theory of Allen and Feldman, in r²SCAN+rVV10 without spin, by our plane-wave PAW DFT code. That relaxed each cell's atoms again at its volume, to 0.003 eV/Å, and found its force constants by perturbation theory, at 500 eV and Γ. They were interpolated to 4×4×4 wavevectors, with the long-ranged forces of the Born charges. A mode's diffusivity sums its couplings to the others by the heat flux, and we gave that sum's delta function a Gaussian's standard deviation of 1.1 to 1.2 meV, which is four spacings of the lower half of the modes. The modes have Bose–Einstein statistics, and the structure is frozen at every temperature. Anharmonicity, the long free paths of sound waves, any electrons' heat and a film's interfaces are left out.", "known_error": "It usually reads low, and it failed its check on films. For about 55 bulk oxide glasses at room temperature, it gave a median 0.8 of the measured value, and 0.65 to 1.1 for eight in ten. About a quarter of those were measured as diffusivities, which we multiplied by our own heat capacities. For 19 oxide and nitride films the median was 0.8 too, but that range was 0.5 to 1.6, and it predicted the changes between one laboratory's films no better than assuming none. In–Zn and In–Ga–Zn oxides read 0.45 to 0.75, and no oxide of Hf or Zr could be checked. Other temperatures are nearly unchecked, and the cold values can be much lower still, as Si₃N₄'s was at 100 K.", "numerical_tests": "In tests on three to fourteen oxide cells each, other k-points, a higher cutoff or HSE06 moved the value at 300 K by under 2%. Twice the atoms moved Al₂O₃'s by 2%, and SiO₂'s by −1 ± 8%. VASP's force constants, with our own sum, agreed within 3% in two cells.", "cautions": ["Some of these results are doubtful; see the notes after them."], "at_300_k_w_per_m_k": 0.823, "its_standard_error_over_the_cells": 0.01, "by_cell_at_300_k_w_per_m_k": {"1": 0.815, "2": 0.805, "3": 0.838, "4": 0.866, "5": 0.786, "6": 0.829}, "thermal_diffusivity_at_300_k_mm2_per_s": 0.338, "by_temperature_w_per_m_k": {"100 K": 0.417, "150 K": 0.563, "200 K": 0.677, "250 K": 0.762, "300 K": 0.823, "400 K": 0.901, "500 K": 0.944, "600 K": 0.97}, "notes_on_the_results": {"cautions": ["In cell 1, some interpolated modes away from Γ are imaginary, and are left out."]}}, "minimum_thermal_conductivity": {"method": "Cahill and Pohl's formula, for comparison, with the speeds of sound from Voigt's averages of VASP's r²SCAN+rVV10 elastic constants. For those a learned potential proposed how the ions follow a strain.", "known_error": "For about 75 oxides and nitrides, the value at 300 K was a median 1.0 times the measured one, and 0.7 to 1.6 for eight in ten. Such cells' Young's moduli average about a fifth under the measured ones, so the speeds are probably a tenth low.", "longitudinal_and_transverse_speeds_km_per_s": [4.94, 2.54], "at_300_k_w_per_m_k": 0.91, "at_high_temperature_w_per_m_k": 1.0}, "thermodynamics": {"method": "Our harmonic sums over the same r²SCAN+rVV10 modes of our DFT code, at constant volume.", "known_error": "They weren't checked against measurements. They leave out anharmonicity, expansion, the glass transition and the configurational entropy.", "heat_capacity_j_per_g_k": {"100 K": 0.111, "150 K": 0.161, "200 K": 0.201, "250 K": 0.231, "300 K": 0.254, "400 K": 0.283, "500 K": 0.299, "600 K": 0.309}, "vibrational_entropy_at_300_k_j_per_k_and_mole_of_atoms": 20.8, "zero_point_energy_mev_per_atom": 67.5}, "vibrations": {"method": "Our sums over the same harmonic r²SCAN+rVV10 modes and Allen–Feldman diffusivities of our DFT code, with the cells pooled. A participation ratio is 1 where all atoms share a mode's energy equally.", "known_error": "They weren't checked against measurements. In four cells of various glasses, VASP's wavenumbers agreed within about 5 cm⁻¹ (root mean square). So small a cell describes the lowest band poorly, and overstates a localised mode's participation ratio.", "columns": ["per cent of the modes", "their mean diffusivity in mm²/s", "per cent of the conductivity at 300 K", "their mean participation ratio at Γ", "per cent of the infrared intensity at Γ, by the Born charges of every cell"], "by_wavenumber_per_cm": {"0 to 50": [1.9, 0.833, 6.2, 0.17, 0.1], "50 to 100": [9.0, 0.461, 16.1, 0.25, 0.7], "100 to 150": [11.8, 0.383, 17.1, 0.27, 1.3], "150 to 200": [9.3, 0.349, 12.0, 0.29, 2.2], "200 to 250": [7.5, 0.226, 6.1, 0.3, 5.2], "250 to 300": [6.0, 0.219, 4.4, 0.27, 10.1], "300 to 350": [5.3, 0.285, 4.9, 0.28, 12.1], "350 to 400": [6.0, 0.329, 6.0, 0.29, 16.6], "400 to 450": [6.6, 0.335, 6.2, 0.3, 13.4], "450 to 500": [6.8, 0.333, 5.9, 0.31, 11.3], "500 to 550": [6.8, 0.304, 4.9, 0.28, 9.7], "550 to 600": [5.8, 0.286, 3.6, 0.28, 5.8], "600 to 650": [4.4, 0.287, 2.4, 0.26, 4.1], "650 to 700": [3.6, 0.291, 1.8, 0.27, 2.1], "700 to 750": [3.7, 0.254, 1.5, 0.22, 2.3], "750 to 800": [3.0, 0.178, 0.7, 0.14, 1.6], "800 to 850": [1.9, 0.098, 0.2, 0.08, 1.0], "850 to 900": [0.4, 0.022, 0.0, 0.04, 0.2], "900 to 950": [0.1, 0.011, 0.0, 0.01, 0.1]}}, "dielectric_response": {"method": "Perturbation theory in r²SCAN+rVV10 by our DFT code, on a shifted 2×2×2 mesh, with the ions' part from the harmonic modes at Γ. One soft mode can dominate that part in a cell, so these are medians over every cell.", "known_error": "These weren't themselves checked against measurements. In 356 oxide cells both constants were a median 2% above those of a method in VASP, whose static constant erred by about 25% against measured oxides. That one was 1.6 to 1.8 times too high for five of nine films with much La or Zr, and only 0.4 to 0.6 of the four highest measured constants, those of Nb₂O₅, SrTa₂O₆, LaLuO₃ and a bismuth borate.", "electronic_dielectric_constant": 5.97, "static_dielectric_constant": 25.8, "mean_born_charges_e": {"Hf": 4.9, "N": -3.34, "O": -2.74, "Zr": 4.97}}, "notes_on_the_results": {"remarks": ["3 of the 6 melts showed Bragg peaks at first, and ended amorphous only when cooled again, faster."]}, "run_times": ["r²SCAN+rVV10 relaxation, perturbation theory with a field and Allen–Feldman sums in our DFT code, 6 runs (97 to 100 atoms): 809 to 973 s each on 16 vCPUs (AMD EPYC)."]}